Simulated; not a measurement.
{"formula": "Bi12RuO20", "space_group": "I23", "property": "phonon spectrum", "method": {"name": "harmonic phonons by finite displacements in r²SCAN", "program": "Our DFT code for the forces and phonopy 4.13 for the interpolation, with our own scripts for the force constants and sums", "known_error": "In our tests of r²SCAN, 11 of 136 crystals with a measured structure had an imaginary mode, and in 7 crystals whose lowest mode was at 20i to 73i cm⁻¹, VASP's lay within 9 cm⁻¹ of it."}, "notes": ["The force constants are from frozen waves at 3 distinct wavevectors, on a superlattice that is at least 17 Å across.", "The LO–TO splitting is from Born charges and ε∞ found by perturbation theory in our DFT code with r²SCAN.", "The zone's boundary is listed only where a wave doubles the cell.", "The dispersion's lines are in the reciprocal axes of the conventional cell, and run from Γ up to the wave that doubles the primitive cell. A point with * is interpolated, which is least sure for the lowest branches, and can make a real mode imaginary. At ζ = 0 the longitudinal modes have their shift for that direction. A mode with * that lies below the lowest calculated one may be the interpolation's own error. Only the lowest and the highest modes are listed, and … stands for the rest.", "A negative frequency is an imaginary one.", "The vibrations are calculated without spin–orbit coupling, which can shift them with such heavy atoms.", "The remaining notes are on the crystal's structure and ground state.", "The gap in r²SCAN is typically 20 to 30% too narrow, by our tests.", "With spin–orbit coupling a gap in r²SCAN is usually too narrow, so it needn't be nearer the real one than the gap without."], "caution": "Some of these results are doubtful; see the notes after them.", "values": {"has_imaginary_modes": true, "most_imaginary_frequency_cm-1": -40, "most_imaginary_at": "Γ", "highest_frequency_cm-1": 651, "optical_frequencies_at_gamma_cm-1": [-40, -40, -40, 48, 48, 48, 55, 55, 55, 61, 66, 66, 73, 73, 73, 85, 85, 85, 86, 86, 86, 100, 100, 100, 103, 103, 103, 110, 110, 110, 128, 128, 128, 128, 128, 143, 160, 168, 168, 168, 172, 172, 179, 179, 179, 197, 197, 197, 204, 204, 204, 238, 238, 238, 259, 266, 266, 271, 271, 271, 305, 305, 305, 322, 352, 352, 352, 356, 356, 366, 366, 366, 448, 448, 453, 453, 453, 480, 480, 480, 520, 520, 520, 538, 538, 538, 542, 576, 576, 576, 618, 618, 618, 620, 620, 648], "frequencies_at_zone_boundary_cm-1": {"N": [-22, 21, 34, 36, 40, 43, 46, 48, 49, 51, 53, 54, 59, 63, 64, 66, 70, 71, 76, 80, 82, 85, 91, 96, 97, 102, 104, 107, 107, 107, 110, 119, 119, 120, 126, 127, 129, 132, 138, 150, 153, 159, 167, 176, 180, 180, 184, 192, 192, 200, 201, 214, 214, 220, 227, 235, 236, 245, 256, 265, 272, 288, 305, 307, 311, 320, 327, 336, 345, 352, 359, 362, 370, 375, 377, 442, 448, 455, 456, 464, 474, 480, 491, 522, 525, 532, 534, 548, 563, 570, 572, 585, 587, 603, 613, 621, 622, 631, 648], "H": [-20, -20, -20, 36, 36, 36, 45, 45, 45, 49, 49, 66, 66, 66, 71, 71, 71, 84, 84, 84, 89, 89, 90, 95, 95, 95, 103, 103, 103, 107, 117, 117, 118, 118, 118, 120, 120, 120, 141, 144, 144, 144, 170, 170, 170, 176, 195, 195, 196, 196, 196, 214, 214, 214, 218, 218, 263, 263, 263, 274, 274, 274, 320, 320, 320, 332, 332, 336, 341, 341, 341, 370, 370, 370, 389, 438, 438, 438, 467, 467, 467, 489, 489, 515, 515, 515, 546, 546, 546, 588, 588, 588, 600, 600, 606, 606, 606, 644, 651]}, "dispersion_cm-1": {"(ζ, 0, 0)": {"ζ = 0": [-40, -40, 0, 0, 0, 25, 48, 48, 48, 55, 55, 57, 61, 66, 66, 73, 73, 74, 85, 85, 86, 86, 86, 86, 100, 100, "…", 615, 618, 618, 620, 620, 620, 648], "ζ = 1/6*": [-42, -36, 8, 11, 19, 27, 45, 47, 51, 55, 55, 56, 62, 64, 67, "…", 617, 620, 621, 626, 648], "ζ = 1/2*": [-36, -25, 24, 30, 30, 38, 43, 48, 48, 50, 55, 60, 60, 61, 63, "…", 610, 618, 618, 637, 648], "ζ = 1": [-20, -20, -20, 36, 36, 36, 45, 45, 45, 49, 49, 66, 66, 66, 71, 71, 71, 84, 84, 84, 89, 89, 90, 95, 95, 95, 103, 103, 103, 107, 117, 117, 118, 118, 118, 120, 120, 120, "…", 588, 588, 588, 600, 600, 606, 606, 606, 644, 651]}, "(ζ, ζ, 0)": {"ζ = 0": [-40, -40, 0, 0, 0, 25, 48, 48, 48, 55, 55, 57, 61, 66, 66, 73, 73, 74, 85, 85, 86, 86, 86, 86, 100, 100, "…", 615, 618, 618, 620, 620, 620, 648], "ζ = 1/12*": [-42, -37, 5, 9, 13, 26, 45, 48, 50, 55, 56, 56, 62, 65, 66, "…", 618, 618, 622, 623, 648], "ζ = 1/4*": [-37, -21, 16, 25, 31, 36, 42, 47, 53, 53, 56, 57, 58, 63, 63, "…", 616, 618, 624, 629, 648], "ζ = 1/2": [-22, 21, 34, 36, 40, 43, 46, 48, 49, 51, 53, 54, 59, 63, 64, "…", 613, 621, 622, 631, 648]}, "(ζ, ζ, ζ)": {"ζ = 0": [-40, -40, 0, 0, 0, 25, 48, 48, 48, 55, 55, 57, 61, 66, 66, 73, 73, 74, 85, 85, 86, 86, 86, 86, 100, 100, "…", 615, 618, 618, 620, 620, 620, 648], "ζ = 1/12*": [-41, -36, 9, 10, 14, 27, 44, 48, 50, 55, 55, 57, 62, 64, 65, "…", 616, 620, 622, 624, 648], "ζ = 1/2*": [28, 28, 28, 32, 41, 46, 46, 46, 54, 54, 54, 57, 61, 61, 61, 67, 68, 76, 76, 76, 81, 81, 81, 98, 98, 98, 104, 112, 112, 112, 115, "…", 584, 586, 596, 596, 596, 625, 625, 625, 649], "ζ = 1": [-20, -20, -20, 36, 36, 36, 45, 45, 45, 49, 49, 66, 66, 66, 71, 71, 71, 84, 84, 84, 89, 89, 90, 95, 95, 95, 103, 103, 103, 107, 117, 117, 118, 118, 118, 120, 120, 120, "…", 588, 588, 588, 600, 600, 606, 606, 606, 644, 651]}}, "density_of_states": {"bin_width_cm-1": 40, "percent_of_modes": [4, 14, 14, 8, 9, 6, 5, 4, 6, 4, 0, 6, 3, 5, 4, 5, 1], "percent_imaginary": 1.4}, "mean_frequency_cm-1": null, "zero_point_energy_meV_per_atom": null, "vibrational_entropy_J_per_K_mol_atoms": null, "isochoric_heat_capacity_J_per_K_mol_atoms": null}, "structure": {"cell": {"a": 10.234}, "sites": [["Bi", "24f", 0.0166, 0.176, 0.3199], ["Ru", "2a", 0, 0, 0], ["O", "8c", 0.192, 0.192, 0.192], ["O", "8c", 0.3938, 0.3938, 0.3938], ["O", "24f", 0.0117, 0.3663, 0.7458]], "relaxed_in": "r²SCAN", "starting_structure": "a calculated one from the Materials Project"}, "ground_state": {"method": "r²SCAN", "program": "our DFT code", "energy_above_hull_meV_per_atom": 41, "magnetic_order": "none"}, "notes_on_the_results": {"notes": ["There are imaginary modes at 3 of the 3 wavevectors that were calculated. The lowest calculated mode is 40i cm⁻¹ at Γ. It has 56% of its kinetic energy on Bi, 25% on O and 19% on Ru. So the crystal would distort at 0 K, unless zero-point motion prevents it. Heat can make such a structure stable, which harmonic phonons can't show.", "The optical frequencies at Γ are without the shift of the longitudinal modes, which takes none above the highest.", "The sums over the modes don't count as values, since they need every mode to be real. With every imaginary mode, which is 1.4% of all, taken as a real one of the same size, the sums over the zone give a mean frequency of 256 cm⁻¹, a zero-point energy of 47.7 meV per atom, and at 298 K an entropy of 30.3 and a heat capacity of 21.2 J/(K·mol of atoms). The lowest gap in the spectrum runs from 389 to 433 cm⁻¹.", "The remaining notes are on the crystal's structure and ground state.", "The ground state's band edges weren't searched for again with spin–orbit coupling, so its gap with that may be too wide."]}, "run_times": {"this_property": ["Our DFT code, r²SCAN single point (33 atoms, 4×4×4 k-mesh): 48 s on 4 vCPUs (AMD EPYC).", "Our DFT code, r²SCAN single point, 77 runs: from 28 s (33 atoms, 4×4×4 k-mesh) to 3.5 min (66 atoms, 32 k-points) on 16 vCPUs, summing to 2.3 h.", "Our DFT code, r²SCAN DFPT permittivity and Born charges with their ground state (33 atoms, 4×4×4 k-mesh, further k-points of its own for the field's response): 79 s on 4 vCPUs (Intel Xeon 6975P-C).", "phonopy, phonon spectrum and thermal properties from given force constants (33 atoms): 5 s on 4 vCPUs (Intel Xeon).", "phonopy, phonon density of states from given force constants (33 atoms): 2 s on 4 vCPUs (Intel Xeon).", "phonopy, phonon dispersion from given force constants (33 atoms): 2 s on 4 vCPUs (Intel Xeon).", "Together these used 37 vCPU-hours."]}}